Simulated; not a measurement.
{"formula": "Sr3Al2VO9", "space_group": "P-3m1", "property": "electric field gradients and quadrupole couplings", "method": {"name": "r²SCAN", "program": "dft", "known_error": "In our tests on 74 crystals, none a known magnet or with a U, 83 quadrupole couplings lay typically 10% from the measured ones, but small ones can be far off, and in four salts with nearly degenerate d orbitals Fe's Mössbauer splittings were mostly 1.6 to 3 times too large."}, "notes": ["The gradients are for atoms at rest. Vzz is the tensor's principal value of largest size. A coupling is the size of eQVzz/h, for the isotope's tabulated quadrupole moment Q (Stone, IAEA, INDC(NDS)-0833, 2021). A site's number counts its element's sites in the structure's order.", "The gradients are those of the magnetic state, whose order, uneven filling of the orbitals or slight distortion can give a site a gradient or an asymmetry that the structure's symmetry forbids. Where it makes a site's atoms differ, the largest is given. An NQR line leaves out the hyperfine field of that order, which would split it.", "The remaining notes are on the crystal's structure and ground state.", "r²SCAN can give a metal moments that are too large, or that the real one lacks, and can choose the wrong order."], "caution": "Some of these results are doubtful; see the notes after them.", "structure": {"cell": {"a": 5.363, "c": 6.599}, "sites": [["Sr", "1a", 0, 0, 0], ["Sr", "2d", "1/3", "2/3", 0.3318], ["Al", "2d", "1/3", "2/3", 0.8386], ["V", "1b", 0, 0, 0.5], ["O", "3e", 0.5, 0, 0], ["O", "6i", 0.1654, 0.8346, 0.6641]], "relaxed_in": "r²SCAN", "starting_structure": "a calculated one from the Alexandria database"}, "values": {"sites": {"Sr1": {"Vzz_1e21_V_per_m2": 1.9, "asymmetry": 0.0, "isotope": "87Sr", "quadrupole_coupling_size_MHz": 14.0, "highest_NQR_line_MHz": 2.34}, "Sr2": {"Vzz_1e21_V_per_m2": -0.68, "asymmetry": 0.0, "isotope": "87Sr", "quadrupole_coupling_size_MHz": 5.04, "highest_NQR_line_MHz": 0.841}, "Al": {"Vzz_1e21_V_per_m2": 0.06, "asymmetry": 0.0, "Vzz_axis": "along c", "isotope": "27Al", "quadrupole_coupling_size_MHz": 0.211, "highest_NQR_line_MHz": 0.063}, "V": {"Vzz_1e21_V_per_m2": 0.08, "asymmetry": 0.0, "isotope": "51V", "quadrupole_coupling_size_MHz": 0.102, "highest_NQR_line_MHz": 0.022}, "O1": {"Vzz_1e21_V_per_m2": 1.62, "asymmetry": 0.06, "isotope": "17O", "quadrupole_coupling_size_MHz": 1.0, "highest_NQR_line_MHz": 0.301}, "O2": {"Vzz_1e21_V_per_m2": 3.26, "asymmetry": 0.02, "isotope": "17O", "quadrupole_coupling_size_MHz": 2.02, "highest_NQR_line_MHz": 0.606}}}, "ground_state": {"method": "r²SCAN", "program": "dft", "energy_above_hull_meV_per_atom": 87, "magnetic_order": "antiferromagnetic", "kind_of_order_is_decided_in_this_method": false}, "notes_on_the_results": {"notes": ["By Löwdin's projections, Al's p orbital along the axis of Vzz holds 0.44 electrons, and the two across it 0.44 each on average. These counts move charge from anions to cations, so they compare only between sites with like neighbours, and to about 0.03 electron. In our tests an imbalance of under 0.2 electron followed the gradient poorly.", "At Sr1, Sr2, V, O1 and O2, a coarser mesh of k-points may change the gradient by up to a quarter, or by 0.04 × 10²¹ V/m² where it is small.", "The remaining notes are on the crystal's structure and ground state.", "The magnetic order is undecided, since the lowest states are too close to rank with confidence.", "The ground state's Fermi level lies about 0.3 eV below a gap of about 1.6 eV, with 2 holes between them for every 30 atoms. The crystal's carriers and moments are those of holes in its anions' p bands. A functional without exact exchange spreads such holes too far, and so can a hybrid on the same symmetric structure. A real crystal would probably trap them, on single anions or in bonds between two, and not be a magnetic metal."]}, "run_times": {"this_property": ["r²SCAN single point with electric field gradients, 2 runs (30 atoms, spin-polarised): 35 s (243 k-points) and 88 s (400 k-points) on 16 vCPUs (Intel Xeon).", "r²SCAN single point (30 atoms, 243 k-points, spin-polarised): 30 s on 16 vCPUs (AMD EPYC).", "Together these used 41 vCPU-minutes."]}}